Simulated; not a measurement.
{"material": "amorphous Zr₀.₆Tm₀.₄O₁.₈ on 4H-SiC", "family": "amorphous insulators on GaN and silicon carbide", "design": {"channel": "4H-SiC", "host": "Zr", "guest": "Tm", "share": 0.4, "nitrogen": 0}, "what": "one periodic stack of amorphous Zr₀.₆Tm₀.₄O₁.₈ and 4H-SiC(0001), with two interfaces", "formula": "Tm14Zr21C120H24O75Si120", "method": "Quenched from the melt with the learned potential PET-MAD, and partly relaxed in r²SCAN (our DFT code) with the channel's inner planes held. The barriers use this stack's line-up, HSE06 edges for the channel, and dielectric-dependent PBE0 edges for the vibrating glass. The channel is two mirrored halves, whose backs are capped with hydrogen and face each other across a gap.", "check_against_measurements": {"summary": "Barriers for holes were compared with 18 photoemission values from three groups, mostly of simple oxides on GaN. A change of insulator within one group's values was 0.63 eV off, against 1.03 eV for predicting no change, but among the metal oxides alone it was hardly better than predicting no change. Barriers for electrons failed the same check (1.6 eV off, no better than no change), and oxynitrides, the interface's own dipole and the other properties are unchecked.", "properties": {"barrier for holes": {"bar": "missed, with an error in a change of 0.63 eV, where 0.5 was allowed and predicting no change gives 1.03", "least_change_taken_as_resolved": "0.65 eV"}}, "failed": {"barrier for electrons": "an error in a change of 1.63 eV, against a bar of 0.50 and 1.60 for predicting no change"}}, "known_limit": "Against 12 measured cases on GaN and SiC, ten of this method's conduction edges were within about 0.8 eV, as often high as low. MgO's was about 3 eV too low, and that of an oxide of Al and Ti 1.5 eV too high. So a change in the barrier for electrons between insulators was no better than predicting none. Where our DFT code holds a lanthanide's 4f shell in the core, it uses pslibrary's PAW files with an added f projector. That projector was set by agreement with VASP, so a repeat in VASP isn't wholly independent.", "caveats": ["The learned potential treated Tm as Lu. DFT has Tm with its 4f shell in the core, so the edges leave out any 4f levels.", "By our own rule, a cell is partly crystallised if its cations' strongest Bragg peak is over half a perfect crystal's. Glassy ones have 0.15 to 0.4 of it, and some lie between.", "The hybrid's gaps of these glasses can miss those of real films by about 2 eV either way. Silica's is 9.9 eV against a measured 8.9 (Afanas'ev and Stesmans, 2000), and MgO's barriers on GaN are 2.3 eV for holes and 0.1 for electrons, against a measured 1.2 and 2.8 (Supardan and colleagues, 2019)."], "quench_ps": 13.8, "partly_crystallised": false, "strongest_bragg_peak_of_the_cations": 0.339, "barriers_ev": {"electrons": 0.678, "holes": 2.117}, "r2scan_gap_at_one_k_point_ev": 2.841, "largest_force_left_ev_angstrom": 0.093, "structure_from_learned_potential": {"lattice_angstrom": [[9.228, 5.328, 0.0], [-9.228, 5.328, 0.0], [0.0, 0.0, 44.41]], "sites_fractional": [["Si", 0.001, 0.5026, 0.6166], ["Si", 0.1676, 0.8345, 0.6181], ["Si", 0.9997, 0.0027, 0.6185], ["Si", 0.1636, 0.335, 0.6168], ["Si", 0.3307, 0.6681, 0.6169], ["Si", 0.3342, 0.1737, 0.6173], ["Si", 0.4995, 0.5041, 0.6157], ["Si", 0.6679, 0.8299, 0.6176], ["Si", 0.5035, 0.0056, 0.6168], ["Si", 0.6672, 0.3362, 0.6167], ["Si", 0.8328, 0.6663, 0.6177], ["Si", 0.8322, 0.1708, 0.6156], ["C", 0.167, 0.6695, 0.6026], ["C", 0.3346, 0.0044, 0.604], ["C", 0.1652, 0.1683, 0.6033], ["C", 0.3311, 0.5014, 0.6029], ["C", 0.5013, 0.8349, 0.604], ["C", 0.5005, 0.3369, 0.603], ["C", 0.6677, 0.6671, 0.6023], ["C", 0.8327, 0.0009, 0.6041], ["C", 0.6667, 0.17, 0.602], ["C", 0.8339, 0.5017, 0.6031], ["C", 0.9998, 0.8355, 0.6043], ["C", 0.9996, 0.3352, 0.6023], ["Si", 0.1667, 0.6673, 0.5603], ["Si", 0.3334, 0.0008, 0.5609], ["Si", 0.1661, 0.1665, 0.5605], ["Si", 0.3326, 0.5002, 0.5602], ["Si", 0.5002, 0.8335, 0.5608], ["Si", 0.5, 0.3337, 0.5603], ["Si", 0.667, 0.6668, 0.5601], ["Si", 0.8332, 0.9998, 0.5607], ["Si", 0.6666, 0.1672, 0.5599], ["Si", 0.8334, 0.5004, 0.5605], ["Si", 0.9999, 0.8338, 0.5611], ["Si", 0.0001, 0.3337, 0.56], ["C", 0.1667, 0.5, 0.5463], ["C", 0.3333, 0.8333, 0.5463], ["C", 0.1667, 1.0, 0.5463], ["C", 0.3333, 0.3333, 0.5463], ["C", 0.5, 0.6667, 0.5463], ["C", 0.5, 0.1667, 0.5463], ["C", 0.6667, 0.5, 0.5463], ["C", 0.8333, 0.8333, 0.5463], ["C", 0.6667, 1.0, 0.5463], ["C", 0.8333, 0.3333, 0.5463], ["C", 0.0, 0.6667, 0.5463], ["C", 0.0, 0.1667, 0.5463], ["Si", 0.1667, 0.5, 0.5037], ["Si", 0.3333, 0.8333, 0.5037], ["Si", 0.1667, 1.0, 0.5037], ["Si", 0.3333, 0.3333, 0.5037], ["Si", 0.5, 0.6667, 0.5037], ["Si", 0.5, 0.1667, 0.5037], ["Si", 0.6667, 0.5, 0.5037], ["Si", 0.8333, 0.8333, 0.5037], ["Si", 0.6667, 1.0, 0.5037], ["Si", 0.8333, 0.3333, 0.5037], ["Si", 0.0, 0.6667, 0.5037], ["Si", 0.0, 0.1667, 0.5037], ["C", 0.1667, 0.6667, 0.4895], ["C", 0.3333, 0.0, 0.4895], ["C", 0.1667, 0.1667, 0.4895], ["C", 0.3333, 0.5, 0.4895], ["C", 0.5, 0.8333, 0.4895], ["C", 0.5, 0.3333, 0.4895], ["C", 0.6667, 0.6667, 0.4895], ["C", 0.8333, 0.0, 0.4895], ["C", 0.6667, 0.1667, 0.4895], ["C", 0.8333, 0.5, 0.4895], ["C", 0.0, 0.8333, 0.4895], ["C", 0.0, 0.3333, 0.4895], ["Si", 0.1667, 0.6667, 0.447], ["Si", 0.3333, 0.0, 0.447], ["Si", 0.1667, 0.1667, 0.447], ["Si", 0.3333, 0.5, 0.447], ["Si", 0.5, 0.8333, 0.447], ["Si", 0.5, 0.3333, 0.447], ["Si", 0.6667, 0.6667, 0.447], ["Si", 0.8333, 0.0, 0.447], ["Si", 0.6667, 0.1667, 0.447], ["Si", 0.8333, 0.5, 0.447], ["Si", 0.0, 0.8333, 0.447], ["Si", 0.0, 0.3333, 0.447], ["C", 1.0, 0.5, 0.4329], ["C", 0.1667, 0.8333, 0.4329], ["C", 0.0, 0.0, 0.4329], ["C", 0.1667, 0.3333, 0.4329], ["C", 0.3333, 0.6667, 0.4329], ["C", 0.3333, 0.1667, 0.4329], ["C", 0.5, 0.5, 0.4329], ["C", 0.6667, 0.8333, 0.4329], ["C", 0.5, 1.0, 0.4329], ["C", 0.6667, 0.3333, 0.4329], ["C", 0.8333, 0.6667, 0.4329], ["C", 0.8333, 0.1667, 0.4329], ["Si", 1.0, 0.5, 0.3903], ["Si", 0.1667, 0.8333, 0.3903], ["Si", 0.0, 0.0, 0.3903], ["Si", 0.1667, 0.3333, 0.3903], ["Si", 0.3333, 0.6667, 0.3903], ["Si", 0.3333, 0.1667, 0.3903], ["Si", 0.5, 0.5, 0.3903], ["Si", 0.6667, 0.8333, 0.3903], ["Si", 0.5, 1.0, 0.3903], ["Si", 0.6667, 0.3333, 0.3903], ["Si", 0.8333, 0.6667, 0.3903], ["Si", 0.8333, 0.1667, 0.3903], ["C", 0.1667, 0.6667, 0.3761], ["C", 0.3333, 0.0, 0.3761], ["C", 0.1667, 0.1667, 0.3761], ["C", 0.3333, 0.5, 0.3761], ["C", 0.5, 0.8333, 0.3761], ["C", 0.5, 0.3333, 0.3761], ["C", 0.6667, 0.6667, 0.3761], ["C", 0.8333, 0.0, 0.3761], ["C", 0.6667, 0.1667, 0.3761], ["C", 0.8333, 0.5, 0.3761], ["C", 0.0, 0.8333, 0.3761], ["C", 0.0, 0.3333, 0.3761], ["H", 0.1667, 0.6667, 0.352], ["H", 0.3333, 0.0, 0.352], ["H", 0.1667, 0.1667, 0.352], ["H", 0.3333, 0.5, 0.352], ["H", 0.5, 0.8333, 0.352], ["H", 0.5, 0.3333, 0.352], ["H", 0.6667, 0.6667, 0.352], ["H", 0.8333, 0.0, 0.352], ["H", 0.6667, 0.1667, 0.352], ["H", 0.8333, 0.5, 0.352], ["H", 0.0, 0.8333, 0.352], ["H", 0.0, 0.3333, 0.352], ["Si", 0.0016, 0.5013, 0.0004], ["Si", 0.171, 0.8364, 0.0011], ["Si", 0.0017, 0.0014, 0.9999], ["Si", 0.1697, 0.3371, 0.999], ["Si", 0.336, 0.6693, 0.0005], ["Si", 0.3355, 0.1714, 0.9997], ["Si", 0.5038, 0.5027, 0.0004], ["Si", 0.6676, 0.8356, 0.0005], ["Si", 0.5015, 0.0009, 0.9995], ["Si", 0.6691, 0.3344, 0.0004], ["Si", 0.8333, 0.6676, 0.0004], ["Si", 0.8372, 0.1701, 0.9996], ["C", 0.1686, 0.6681, 0.0143], ["C", 0.3369, 0.0047, 0.0139], ["C", 0.1675, 0.1692, 0.0133], ["C", 0.3354, 0.501, 0.0138], ["C", 0.5015, 0.8356, 0.0143], ["C", 0.5023, 0.3356, 0.0142], ["C", 0.6676, 0.6689, 0.0143], ["C", 0.8356, 0.0024, 0.0139], ["C", 0.6692, 0.1674, 0.0135], ["C", 0.8347, 0.5013, 0.0142], ["C", 0.0016, 0.8354, 0.0142], ["C", 0.0032, 0.335, 0.014], ["Si", 0.1669, 0.6667, 0.0568], ["Si", 0.3342, 0.0011, 0.0566], ["Si", 0.1666, 0.1672, 0.0564], ["Si", 0.3334, 0.4998, 0.0566], ["Si", 0.5002, 0.8338, 0.0567], ["Si", 0.5003, 0.3336, 0.0567], ["Si", 0.6667, 0.667, 0.0568], ["Si", 0.8339, 0.0006, 0.0566], ["Si", 0.6671, 0.1666, 0.0564], ["Si", 0.8335, 0.5002, 0.0567], ["Si", 0.0001, 0.8338, 0.0567], ["Si", 0.0007, 0.3334, 0.0566], ["C", 0.1667, 0.5, 0.0707], ["C", 0.3333, 0.8333, 0.0707], ["C", 0.1667, 1.0, 0.0707], ["C", 0.3333, 0.3333, 0.0707], ["C", 0.5, 0.6667, 0.0707], ["C", 0.5, 0.1667, 0.0707], ["C", 0.6667, 0.5, 0.0707], ["C", 0.8333, 0.8333, 0.0707], ["C", 0.6667, 1.0, 0.0707], ["C", 0.8333, 0.3333, 0.0707], ["C", 0.0, 0.6667, 0.0707], ["C", 0.0, 0.1667, 0.0707], ["Si", 0.1667, 0.5, 0.1134], ["Si", 0.3333, 0.8333, 0.1134], ["Si", 0.1667, 1.0, 0.1134], ["Si", 0.3333, 0.3333, 0.1134], ["Si", 0.5, 0.6667, 0.1134], ["Si", 0.5, 0.1667, 0.1134], ["Si", 0.6667, 0.5, 0.1134], ["Si", 0.8333, 0.8333, 0.1134], ["Si", 0.6667, 1.0, 0.1134], ["Si", 0.8333, 0.3333, 0.1134], ["Si", 0.0, 0.6667, 0.1134], ["Si", 0.0, 0.1667, 0.1134], ["C", 0.1667, 0.6667, 0.1276], ["C", 0.3333, 0.0, 0.1276], ["C", 0.1667, 0.1667, 0.1276], ["C", 0.3333, 0.5, 0.1276], ["C", 0.5, 0.8333, 0.1276], ["C", 0.5, 0.3333, 0.1276], ["C", 0.6667, 0.6667, 0.1276], ["C", 0.8333, 0.0, 0.1276], ["C", 0.6667, 0.1667, 0.1276], ["C", 0.8333, 0.5, 0.1276], ["C", 0.0, 0.8333, 0.1276], ["C", 0.0, 0.3333, 0.1276], ["Si", 0.1667, 0.6667, 0.1701], ["Si", 0.3333, 0.0, 0.1701], ["Si", 0.1667, 0.1667, 0.1701], ["Si", 0.3333, 0.5, 0.1701], ["Si", 0.5, 0.8333, 0.1701], ["Si", 0.5, 0.3333, 0.1701], ["Si", 0.6667, 0.6667, 0.1701], ["Si", 0.8333, 0.0, 0.1701], ["Si", 0.6667, 0.1667, 0.1701], ["Si", 0.8333, 0.5, 0.1701], ["Si", 0.0, 0.8333, 0.1701], ["Si", 0.0, 0.3333, 0.1701], ["C", 1.0, 0.5, 0.1841], ["C", 0.1667, 0.8333, 0.1841], ["C", 0.0, 0.0, 0.1841], ["C", 0.1667, 0.3333, 0.1841], ["C", 0.3333, 0.6667, 0.1841], ["C", 0.3333, 0.1667, 0.1841], ["C", 0.5, 0.5, 0.1841], ["C", 0.6667, 0.8333, 0.1841], ["C", 0.5, 1.0, 0.1841], ["C", 0.6667, 0.3333, 0.1841], ["C", 0.8333, 0.6667, 0.1841], ["C", 0.8333, 0.1667, 0.1841], ["Si", 1.0, 0.5, 0.2268], ["Si", 0.1667, 0.8333, 0.2268], ["Si", 0.0, 0.0, 0.2268], ["Si", 0.1667, 0.3333, 0.2268], ["Si", 0.3333, 0.6667, 0.2268], ["Si", 0.3333, 0.1667, 0.2268], ["Si", 0.5, 0.5, 0.2268], ["Si", 0.6667, 0.8333, 0.2268], ["Si", 0.5, 1.0, 0.2268], ["Si", 0.6667, 0.3333, 0.2268], ["Si", 0.8333, 0.6667, 0.2268], ["Si", 0.8333, 0.1667, 0.2268], ["C", 0.1667, 0.6667, 0.241], ["C", 0.3333, 0.0, 0.241], ["C", 0.1667, 0.1667, 0.241], ["C", 0.3333, 0.5, 0.241], ["C", 0.5, 0.8333, 0.241], ["C", 0.5, 0.3333, 0.241], ["C", 0.6667, 0.6667, 0.241], ["C", 0.8333, 0.0, 0.241], ["C", 0.6667, 0.1667, 0.241], ["C", 0.8333, 0.5, 0.241], ["C", 0.0, 0.8333, 0.241], ["C", 0.0, 0.3333, 0.241], ["H", 0.1667, 0.6667, 0.2651], ["H", 0.3333, 0.0, 0.2651], ["H", 0.1667, 0.1667, 0.2651], ["H", 0.3333, 0.5, 0.2651], ["H", 0.5, 0.8333, 0.2651], ["H", 0.5, 0.3333, 0.2651], ["H", 0.6667, 0.6667, 0.2651], ["H", 0.8333, 0.0, 0.2651], ["H", 0.6667, 0.1667, 0.2651], ["H", 0.8333, 0.5, 0.2651], ["H", 0.0, 0.8333, 0.2651], ["H", 0.0, 0.3333, 0.2651], ["O", 0.6387, 0.6217, 0.8363], ["Zr", 0.7206, 0.8591, 0.7436], ["Zr", 0.8168, 0.9906, 0.935], ["Zr", 0.499, 0.0068, 0.9185], ["Tm", 0.9966, 0.7382, 0.7442], ["Tm", 0.9241, 0.5385, 0.8726], ["O", 0.5283, 0.4415, 0.7058], ["Tm", 0.1603, 0.2299, 0.7545], ["O", 0.174, 0.8379, 0.9646], ["O", 0.9039, 0.0353, 0.8495], ["O", 0.7339, 0.0393, 0.7028], ["Zr", 0.3763, 0.9586, 0.7397], ["Zr", 0.007, 0.3693, 0.9308], ["O", 0.1923, 0.1723, 0.8788], ["O", 0.3641, 0.3646, 0.9162], ["O", 0.8317, 0.1811, 0.6527], ["O", 0.1576, 0.9621, 0.8436], ["O", 0.37, 0.4128, 0.7602], ["O", 0.9038, 0.0347, 0.7567], ["O", 0.0023, 0.0026, 0.9619], ["Zr", 0.1997, 0.9906, 0.7982], ["O", 0.3352, 0.1879, 0.9628], ["O", 0.5728, 0.728, 0.7105], ["O", 0.7108, 0.3273, 0.7211], ["O", 0.6901, 0.0264, 0.9055], ["O", 0.6642, 0.3279, 0.6536], ["O", 0.5399, 0.1338, 0.7692], ["O", 0.12, 0.9672, 0.9113], ["O", 0.6139, 0.7047, 0.7737], ["O", 0.3311, 0.1923, 0.6545], ["Tm", 0.5168, 0.3118, 0.7474], ["O", 0.327, 0.6701, 0.6542], ["O", 0.1964, 0.5071, 0.9074], ["Tm", 0.7872, 0.1641, 0.8646], ["O", 0.8337, 0.6701, 0.9639], ["O", 0.0116, 0.5066, 0.6529], ["Tm", 0.4679, 0.5148, 0.8045], ["O", 0.0003, 0.1709, 0.916], ["O", 0.1597, 0.3361, 0.6542], ["O", 0.2735, 0.8591, 0.7792], ["O", 0.6754, 0.8467, 0.9637], ["O", 0.8291, 0.841, 0.9055], ["O", 0.172, 0.9033, 0.7234], ["Zr", 0.3337, 0.3624, 0.6831], ["O", 0.8248, 0.4418, 0.8298], ["Zr", 0.3229, 0.677, 0.867], ["Zr", 0.9468, 0.1478, 0.685], ["O", 0.5993, 0.1819, 0.8625], ["O", 0.4502, 0.164, 0.912], ["Zr", 0.0021, 0.9438, 0.871], ["O", 0.156, 0.1808, 0.7051], ["O", 0.8808, 0.3427, 0.8959], ["O", 0.013, 0.3109, 0.8338], ["O", 0.2752, 0.5833, 0.7874], ["O", 0.13, 0.1598, 0.8028], ["O", 0.011, 0.3202, 0.7742], ["Tm", 0.9061, 0.1205, 0.8018], ["O", 0.3588, 0.8571, 0.8922], ["O", 0.2794, 0.4906, 0.7068], ["Zr", 0.0091, 0.7823, 0.9374], ["O", 0.4994, 0.9958, 0.9627], ["O", 0.4519, 0.1049, 0.7048], ["Zr", 0.4903, 0.9317, 0.8015], ["O", 0.1287, 0.6176, 0.8469], ["Zr", 0.6742, 0.6374, 0.6856], ["Tm", 0.1902, 0.0028, 0.6821], ["Zr", 0.1489, 0.562, 0.687], ["Tm", 0.6109, 0.2603, 0.8149], ["Zr", 0.6759, 0.661, 0.8793], ["O", 0.1754, 0.3447, 0.9607], ["O", 0.9948, 0.3318, 0.7044], ["Tm", 0.3923, 0.6308, 0.7454], ["O", 0.3334, 0.7676, 0.7134], ["O", 0.0036, 0.0156, 0.6563], ["Tm", 0.5057, 0.839, 0.6799], ["O", 0.9629, 0.5587, 0.7775], ["O", 0.1718, 0.837, 0.6546], ["O", 0.676, 0.4972, 0.8997], ["O", 0.5217, 0.0166, 0.6538], ["O", 0.6645, 0.8077, 0.6547], ["O", 0.6624, 0.3326, 0.9636], ["O", 0.0294, 0.5893, 0.7177], ["Zr", 0.1953, 0.2811, 0.8427], ["O", 0.8486, 0.1736, 0.9621], ["O", 0.8882, 0.7234, 0.8587], ["Zr", 0.5452, 0.3618, 0.9331], ["Zr", 0.1872, 0.1705, 0.9287], ["O", 0.021, 0.6511, 0.9112], ["Tm", 0.8196, 0.6234, 0.8097], ["Zr", 0.0812, 0.4997, 0.8059], ["O", 0.8173, 0.657, 0.6545], ["Zr", 0.3709, 0.5498, 0.9326], ["O", 0.4034, 0.0441, 0.8207], ["O", 0.999, 0.4903, 0.9639], ["O", 0.9918, 0.8293, 0.7883], ["O", 0.4604, 0.7985, 0.8355], ["O", 0.5284, 0.8826, 0.7573], ["O", 0.5076, 0.5034, 0.9628], ["Tm", 0.3711, 0.1183, 0.8642], ["O", 0.6274, 0.4411, 0.7871], ["O", 0.6985, 0.0946, 0.8145], ["O", 0.3966, 0.292, 0.8325], ["O", 0.4937, 0.5088, 0.6529], ["Tm", 0.9101, 0.393, 0.7416], ["O", 0.4959, 0.6677, 0.8966], ["O", 0.8207, 0.7498, 0.7212], ["Zr", 0.6559, 0.1961, 0.6855], ["O", 0.3133, 0.4948, 0.8433], ["O", 0.2915, 0.1241, 0.7608], ["O", 0.3452, 0.6666, 0.9639]]}, "structure_after_r2scan": {"lattice_angstrom": [[9.228, 5.328, 0.0], [-9.228, 5.328, 0.0], [0.0, 0.0, 44.41]], "sites_fractional": [["Si", 0.9989, 0.5002, 0.6167], ["Si", 0.1656, 0.8315, 0.6177], ["Si", 0.9982, 0.9998, 0.6181], ["Si", 0.1618, 0.332, 0.6166], ["Si", 0.3277, 0.6643, 0.6167], ["Si", 0.3326, 0.171, 0.6171], ["Si", 0.4974, 0.5013, 0.6157], ["Si", 0.6653, 0.8272, 0.6177], ["Si", 0.5019, 0.003, 0.6166], ["Si", 0.6656, 0.3336, 0.6167], ["Si", 0.8305, 0.664, 0.6177], ["Si", 0.8303, 0.1681, 0.6158], ["C", 0.1648, 0.6666, 0.6024], ["C", 0.3332, 0.0022, 0.6039], ["C", 0.164, 0.166, 0.603], ["C", 0.3295, 0.4989, 0.6027], ["C", 0.4988, 0.8322, 0.6039], ["C", 0.4993, 0.3348, 0.6029], ["C", 0.6656, 0.6648, 0.6023], ["C", 0.8309, 0.9987, 0.604], ["C", 0.6655, 0.1679, 0.602], ["C", 0.8323, 0.4996, 0.6032], ["C", 0.998, 0.8328, 0.6041], ["C", 0.9977, 0.3329, 0.6024], ["Si", 0.1663, 0.6667, 0.5603], ["Si", 0.3332, 0.0005, 0.5608], ["Si", 0.1659, 0.1662, 0.5605], ["Si", 0.3323, 0.4996, 0.5603], ["Si", 0.4998, 0.833, 0.5608], ["Si", 0.5, 0.3335, 0.5603], ["Si", 0.6667, 0.6663, 0.5602], ["Si", 0.8329, 0.9994, 0.5608], ["Si", 0.6665, 0.167, 0.56], ["Si", 0.8332, 0.5, 0.5606], ["Si", 0.9995, 0.8332, 0.561], ["Si", 0.9997, 0.3333, 0.5602], ["C", 0.1667, 0.5, 0.5463], ["C", 0.3333, 0.8333, 0.5463], ["C", 0.1667, 1.0, 0.5463], ["C", 0.3333, 0.3333, 0.5463], ["C", 0.5, 0.6667, 0.5463], ["C", 0.5, 0.1667, 0.5463], ["C", 0.6667, 0.5, 0.5463], ["C", 0.8333, 0.8333, 0.5463], ["C", 0.6667, 1.0, 0.5463], ["C", 0.8333, 0.3333, 0.5463], ["C", 0.0, 0.6667, 0.5463], ["C", 0.0, 0.1667, 0.5463], ["Si", 0.1667, 0.5, 0.5037], ["Si", 0.3333, 0.8333, 0.5037], ["Si", 0.1667, 1.0, 0.5037], ["Si", 0.3333, 0.3333, 0.5037], ["Si", 0.5, 0.6667, 0.5037], ["Si", 0.5, 0.1667, 0.5037], ["Si", 0.6667, 0.5, 0.5037], ["Si", 0.8333, 0.8333, 0.5037], ["Si", 0.6667, 1.0, 0.5037], ["Si", 0.8333, 0.3333, 0.5037], ["Si", 0.0, 0.6667, 0.5037], ["Si", 0.0, 0.1667, 0.5037], ["C", 0.1667, 0.6667, 0.4895], ["C", 0.3333, 0.0, 0.4895], ["C", 0.1667, 0.1667, 0.4895], ["C", 0.3333, 0.5, 0.4895], ["C", 0.5, 0.8333, 0.4895], ["C", 0.5, 0.3333, 0.4895], ["C", 0.6667, 0.6667, 0.4895], ["C", 0.8333, 0.0, 0.4895], ["C", 0.6667, 0.1667, 0.4895], ["C", 0.8333, 0.5, 0.4895], ["C", 0.0, 0.8333, 0.4895], ["C", 0.0, 0.3333, 0.4895], ["Si", 0.1667, 0.6667, 0.447], ["Si", 0.3333, 0.0, 0.447], ["Si", 0.1667, 0.1667, 0.447], ["Si", 0.3333, 0.5, 0.447], ["Si", 0.5, 0.8333, 0.447], ["Si", 0.5, 0.3333, 0.447], ["Si", 0.6667, 0.6667, 0.447], ["Si", 0.8333, 0.0, 0.447], ["Si", 0.6667, 0.1667, 0.447], ["Si", 0.8333, 0.5, 0.447], ["Si", 0.0, 0.8333, 0.447], ["Si", 0.0, 0.3333, 0.447], ["C", 1.0, 0.5, 0.4329], ["C", 0.1667, 0.8333, 0.4329], ["C", 0.0, 0.0, 0.4329], ["C", 0.1667, 0.3333, 0.4329], ["C", 0.3333, 0.6667, 0.4329], ["C", 0.3333, 0.1667, 0.4329], ["C", 0.5, 0.5, 0.4329], ["C", 0.6667, 0.8333, 0.4329], ["C", 0.5, 1.0, 0.4329], ["C", 0.6667, 0.3333, 0.4329], ["C", 0.8333, 0.6667, 0.4329], ["C", 0.8333, 0.1667, 0.4329], ["Si", 1.0, 0.5, 0.3903], ["Si", 0.1667, 0.8333, 0.3903], ["Si", 0.0, 0.0, 0.3903], ["Si", 0.1667, 0.3333, 0.3903], ["Si", 0.3333, 0.6667, 0.3903], ["Si", 0.3333, 0.1667, 0.3903], ["Si", 0.5, 0.5, 0.3903], ["Si", 0.6667, 0.8333, 0.3903], ["Si", 0.5, 1.0, 0.3903], ["Si", 0.6667, 0.3333, 0.3903], ["Si", 0.8333, 0.6667, 0.3903], ["Si", 0.8333, 0.1667, 0.3903], ["C", 0.1667, 0.6667, 0.3761], ["C", 0.3333, 0.0, 0.3761], ["C", 0.1667, 0.1667, 0.3761], ["C", 0.3333, 0.5, 0.3761], ["C", 0.5, 0.8333, 0.3761], ["C", 0.5, 0.3333, 0.3761], ["C", 0.6667, 0.6667, 0.3761], ["C", 0.8333, 0.0, 0.3761], ["C", 0.6667, 0.1667, 0.3761], ["C", 0.8333, 0.5, 0.3761], ["C", 0.0, 0.8333, 0.3761], ["C", 0.0, 0.3333, 0.3761], ["H", 0.1667, 0.6667, 0.352], ["H", 0.3333, 0.0, 0.352], ["H", 0.1667, 0.1667, 0.352], ["H", 0.3333, 0.5, 0.352], ["H", 0.5, 0.8333, 0.352], ["H", 0.5, 0.3333, 0.352], ["H", 0.6667, 0.6667, 0.352], ["H", 0.8333, 0.0, 0.352], ["H", 0.6667, 0.1667, 0.352], ["H", 0.8333, 0.5, 0.352], ["H", 0.0, 0.8333, 0.352], ["H", 0.0, 0.3333, 0.352], ["Si", 0.0005, 0.4986, 0.0005], ["Si", 0.1697, 0.8335, 0.001], ["Si", 0.0014, 0.9989, 1.0], ["Si", 0.1687, 0.3349, 0.9991], ["Si", 0.3357, 0.6673, 0.0002], ["Si", 0.3345, 0.1685, 0.9998], ["Si", 0.5031, 0.5001, 0.0002], ["Si", 0.6668, 0.8332, 0.0006], ["Si", 0.5005, 0.9986, 0.9998], ["Si", 0.6683, 0.3325, 0.0005], ["Si", 0.8331, 0.6656, 0.0005], ["Si", 0.8362, 0.1676, 0.9996], ["C", 0.1683, 0.6659, 0.0141], ["C", 0.3357, 0.0022, 0.0138], ["C", 0.167, 0.1673, 0.0134], ["C", 0.3351, 0.4994, 0.0137], ["C", 0.5007, 0.8335, 0.0144], ["C", 0.5015, 0.3334, 0.0142], ["C", 0.6671, 0.6668, 0.0142], ["C", 0.8352, 0.0003, 0.0139], ["C", 0.6685, 0.1657, 0.0135], ["C", 0.8341, 0.4994, 0.0143], ["C", 0.0013, 0.8334, 0.0143], ["C", 0.0023, 0.3327, 0.0141], ["Si", 0.1669, 0.6663, 0.0566], ["Si", 0.3339, 0.0007, 0.0565], ["Si", 0.1664, 0.1668, 0.0564], ["Si", 0.3333, 0.4995, 0.0565], ["Si", 0.5, 0.8333, 0.0567], ["Si", 0.5001, 0.3333, 0.0567], ["Si", 0.6665, 0.6665, 0.0567], ["Si", 0.8338, 0.0002, 0.0565], ["Si", 0.6671, 0.1663, 0.0564], ["Si", 0.8334, 0.4998, 0.0567], ["Si", 0.0, 0.8334, 0.0567], ["Si", 0.0005, 0.3329, 0.0566], ["C", 0.1667, 0.5, 0.0707], ["C", 0.3333, 0.8333, 0.0707], ["C", 0.1667, 1.0, 0.0707], ["C", 0.3333, 0.3333, 0.0707], ["C", 0.5, 0.6667, 0.0707], ["C", 0.5, 0.1667, 0.0707], ["C", 0.6667, 0.5, 0.0707], ["C", 0.8333, 0.8333, 0.0707], ["C", 0.6667, 1.0, 0.0707], ["C", 0.8333, 0.3333, 0.0707], ["C", 0.0, 0.6667, 0.0707], ["C", 0.0, 0.1667, 0.0707], ["Si", 0.1667, 0.5, 0.1134], ["Si", 0.3333, 0.8333, 0.1134], ["Si", 0.1667, 1.0, 0.1134], ["Si", 0.3333, 0.3333, 0.1134], ["Si", 0.5, 0.6667, 0.1134], ["Si", 0.5, 0.1667, 0.1134], ["Si", 0.6667, 0.5, 0.1134], ["Si", 0.8333, 0.8333, 0.1134], ["Si", 0.6667, 1.0, 0.1134], ["Si", 0.8333, 0.3333, 0.1134], ["Si", 0.0, 0.6667, 0.1134], ["Si", 0.0, 0.1667, 0.1134], ["C", 0.1667, 0.6667, 0.1276], ["C", 0.3333, 0.0, 0.1276], ["C", 0.1667, 0.1667, 0.1276], ["C", 0.3333, 0.5, 0.1276], ["C", 0.5, 0.8333, 0.1276], ["C", 0.5, 0.3333, 0.1276], ["C", 0.6667, 0.6667, 0.1276], ["C", 0.8333, 0.0, 0.1276], ["C", 0.6667, 0.1667, 0.1276], ["C", 0.8333, 0.5, 0.1276], ["C", 0.0, 0.8333, 0.1276], ["C", 0.0, 0.3333, 0.1276], ["Si", 0.1667, 0.6667, 0.1701], ["Si", 0.3333, 0.0, 0.1701], ["Si", 0.1667, 0.1667, 0.1701], ["Si", 0.3333, 0.5, 0.1701], ["Si", 0.5, 0.8333, 0.1701], ["Si", 0.5, 0.3333, 0.1701], ["Si", 0.6667, 0.6667, 0.1701], ["Si", 0.8333, 0.0, 0.1701], ["Si", 0.6667, 0.1667, 0.1701], ["Si", 0.8333, 0.5, 0.1701], ["Si", 0.0, 0.8333, 0.1701], ["Si", 0.0, 0.3333, 0.1701], ["C", 1.0, 0.5, 0.1841], ["C", 0.1667, 0.8333, 0.1841], ["C", 0.0, 0.0, 0.1841], ["C", 0.1667, 0.3333, 0.1841], ["C", 0.3333, 0.6667, 0.1841], ["C", 0.3333, 0.1667, 0.1841], ["C", 0.5, 0.5, 0.1841], ["C", 0.6667, 0.8333, 0.1841], ["C", 0.5, 1.0, 0.1841], ["C", 0.6667, 0.3333, 0.1841], ["C", 0.8333, 0.6667, 0.1841], ["C", 0.8333, 0.1667, 0.1841], ["Si", 1.0, 0.5, 0.2268], ["Si", 0.1667, 0.8333, 0.2268], ["Si", 0.0, 0.0, 0.2268], ["Si", 0.1667, 0.3333, 0.2268], ["Si", 0.3333, 0.6667, 0.2268], ["Si", 0.3333, 0.1667, 0.2268], ["Si", 0.5, 0.5, 0.2268], ["Si", 0.6667, 0.8333, 0.2268], ["Si", 0.5, 1.0, 0.2268], ["Si", 0.6667, 0.3333, 0.2268], ["Si", 0.8333, 0.6667, 0.2268], ["Si", 0.8333, 0.1667, 0.2268], ["C", 0.1667, 0.6667, 0.241], ["C", 0.3333, 0.0, 0.241], ["C", 0.1667, 0.1667, 0.241], ["C", 0.3333, 0.5, 0.241], ["C", 0.5, 0.8333, 0.241], ["C", 0.5, 0.3333, 0.241], ["C", 0.6667, 0.6667, 0.241], ["C", 0.8333, 0.0, 0.241], ["C", 0.6667, 0.1667, 0.241], ["C", 0.8333, 0.5, 0.241], ["C", 0.0, 0.8333, 0.241], ["C", 0.0, 0.3333, 0.241], ["H", 0.1667, 0.6667, 0.2651], ["H", 0.3333, 0.0, 0.2651], ["H", 0.1667, 0.1667, 0.2651], ["H", 0.3333, 0.5, 0.2651], ["H", 0.5, 0.8333, 0.2651], ["H", 0.5, 0.3333, 0.2651], ["H", 0.6667, 0.6667, 0.2651], ["H", 0.8333, 0.0, 0.2651], ["H", 0.6667, 0.1667, 0.2651], ["H", 0.8333, 0.5, 0.2651], ["H", 0.0, 0.8333, 0.2651], ["H", 0.0, 0.3333, 0.2651], ["O", 0.6344, 0.6086, 0.8367], ["Zr", 0.7139, 0.8586, 0.7417], ["Zr", 0.8162, 0.984, 0.9355], ["Zr", 0.4951, 0.9922, 0.9191], ["Tm", 0.9878, 0.7261, 0.7442], ["Tm", 0.92, 0.5265, 0.8734], ["O", 0.5226, 0.4331, 0.7057], ["Tm", 0.1548, 0.2182, 0.7546], ["O", 0.1704, 0.8331, 0.9645], ["O", 0.8837, 0.0091, 0.8499], ["O", 0.7341, 0.0267, 0.7035], ["Zr", 0.367, 0.9525, 0.7399], ["Zr", 0.0036, 0.3632, 0.9312], ["O", 0.1843, 0.1564, 0.8785], ["O", 0.3579, 0.3528, 0.9161], ["O", 0.8269, 0.1744, 0.6531], ["O", 0.1444, 0.9412, 0.8435], ["O", 0.3652, 0.4036, 0.7606], ["O", 0.899, 0.0225, 0.7572], ["O", 0.0022, 0.9985, 0.9619], ["Zr", 0.1935, 0.9756, 0.7988], ["O", 0.3328, 0.1825, 0.9628], ["O", 0.562, 0.7171, 0.7098], ["O", 0.7018, 0.3149, 0.7213], ["O", 0.6862, 0.0143, 0.9059], ["O", 0.661, 0.3242, 0.6537], ["O", 0.5316, 0.1282, 0.7706], ["O", 0.1189, 0.9555, 0.9109], ["O", 0.6031, 0.7066, 0.7732], ["O", 0.3288, 0.1872, 0.6543], ["Tm", 0.5103, 0.3057, 0.7483], ["O", 0.3208, 0.6622, 0.654], ["O", 0.1932, 0.4979, 0.9075], ["Tm", 0.7802, 0.1517, 0.8648], ["O", 0.8338, 0.6679, 0.964], ["O", 0.0067, 0.5021, 0.6531], ["Tm", 0.4683, 0.5252, 0.8035], ["O", 0.9984, 0.1631, 0.916], ["O", 0.1562, 0.33, 0.654], ["O", 0.2664, 0.8466, 0.7785], ["O", 0.6734, 0.8423, 0.9638], ["O", 0.8273, 0.8298, 0.9065], ["O", 0.1619, 0.8906, 0.7228], ["Zr", 0.3297, 0.3561, 0.6828], ["O", 0.8142, 0.4232, 0.8313], ["Zr", 0.3205, 0.6644, 0.8667], ["Zr", 0.9443, 0.1392, 0.6846], ["O", 0.5889, 0.1616, 0.8632], ["O", 0.4465, 0.1488, 0.9131], ["Zr", 0.9933, 0.9312, 0.8713], ["O", 0.1523, 0.1723, 0.7048], ["O", 0.8749, 0.33, 0.8964], ["O", 0.0123, 0.2926, 0.8341], ["O", 0.2685, 0.5701, 0.7876], ["O", 0.1262, 0.1434, 0.803], ["O", 0.0066, 0.3049, 0.7747], ["Tm", 0.9006, 0.1022, 0.8029], ["O", 0.3556, 0.8547, 0.8897], ["O", 0.2705, 0.4793, 0.7068], ["Zr", 0.0061, 0.7707, 0.9371], ["O", 0.4988, 0.9914, 0.963], ["O", 0.4454, 0.0918, 0.7039], ["Zr", 0.4882, 0.9203, 0.8008], ["O", 0.1229, 0.5993, 0.8473], ["Zr", 0.6686, 0.631, 0.6853], ["Tm", 0.1885, 0.9969, 0.6819], ["Zr", 0.1415, 0.554, 0.6874], ["Tm", 0.5933, 0.2473, 0.8166], ["Zr", 0.6712, 0.651, 0.8798], ["O", 0.1735, 0.3412, 0.9608], ["O", 0.9866, 0.3205, 0.7045], ["Tm", 0.3833, 0.6246, 0.7444], ["O", 0.3197, 0.7537, 0.7127], ["O", 0.0024, 0.01, 0.6558], ["Tm", 0.4952, 0.8307, 0.6796], ["O", 0.9553, 0.5416, 0.7786], ["O", 0.1701, 0.8327, 0.6541], ["O", 0.6693, 0.4872, 0.9002], ["O", 0.5209, 0.0129, 0.6536], ["O", 0.658, 0.8034, 0.6546], ["O", 0.6614, 0.3301, 0.9636], ["O", 0.0188, 0.5738, 0.7187], ["Zr", 0.2046, 0.2699, 0.8422], ["O", 0.8481, 0.1691, 0.9622], ["O", 0.8825, 0.7088, 0.8597], ["Zr", 0.5383, 0.3489, 0.9333], ["Zr", 0.1824, 0.1592, 0.9287], ["O", 0.0192, 0.6344, 0.9125], ["Tm", 0.8162, 0.6086, 0.8108], ["Zr", 0.0749, 0.4813, 0.8064], ["O", 0.8134, 0.654, 0.6544], ["Zr", 0.3659, 0.5393, 0.9331], ["O", 0.3931, 0.0184, 0.8216], ["O", 0.9972, 0.4859, 0.964], ["O", 0.9871, 0.8149, 0.7887], ["O", 0.454, 0.7775, 0.8336], ["O", 0.5194, 0.8792, 0.755], ["O", 0.5042, 0.4962, 0.9626], ["Tm", 0.3559, 0.0804, 0.8662], ["O", 0.6214, 0.4357, 0.7877], ["O", 0.6915, 0.0802, 0.8144], ["O", 0.3926, 0.2646, 0.8333], ["O", 0.4892, 0.5036, 0.6529], ["Tm", 0.9001, 0.3759, 0.7425], ["O", 0.49, 0.6587, 0.8967], ["O", 0.8125, 0.7436, 0.7211], ["Zr", 0.6526, 0.1907, 0.6848], ["O", 0.3149, 0.4833, 0.8436], ["O", 0.2847, 0.1101, 0.7601], ["O", 0.3452, 0.6636, 0.9634]]}, "definitions": "The barrier for holes is the channel's valence edge less the insulator's, and that for electrons is the insulator's conduction edge less the channel's. By our own rule, the glass's valence edge passes over one filled level for every 20 anions, which in oxides usually puts it 0.2 to 0.7 eV under the highest, and with nitrogen can put it further. Its conduction edge passes over up to as many empty levels that are spread over fewer than ten atoms.", "run_times": ["r²SCAN and HSE06 on the channel's crystal in our DFT code (8 atoms): 8 s on 16 vCPUs (Intel Xeon).", "melt, quench and vibrations of the glass with PET-MAD, 6 runs (98 atoms): 2,028 to 2,115 s each on 4 vCPUs (AMD EPYC).", "r²SCAN relaxation of the glass in our DFT code, 6 runs (98 atoms): 185 to 569 s each on 16 vCPUs (AMD EPYC, Intel Xeon).", "levels of the glass in our DFT code, once with HSE06 and twice with dielectric-dependent PBE0, 6 runs (98 atoms): 231 to 616 s each on 16 vCPUs (AMD EPYC, Intel Xeon).", "melt and quench of the insulator on the channel with PET-MAD, 10 runs (278 atoms): 1,113 to 1,383 s each on 16 vCPUs (AMD EPYC, Intel Xeon).", "r²SCAN relaxation of the stack in our DFT code, 10 runs (374 atoms): 397 to 728 s each on 16 vCPUs (Intel Xeon)."]}